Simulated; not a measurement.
{"formula": "C13H14Cl2SiZr", "space_group": "P-1", "property": "Bader charges", "method": {"name": "r²SCAN+rVV10, with Bader's analysis of the density", "program": "our DFT code", "known_error": "In our tests on over 100 crystals, our DFT code's and VASP's mean charges of an element differed by 0.01 e in the median, and by about 0.3 e at most, in perchlorates, where our DFT code's match a calculation with all the electrons."}, "notes": ["Sites are numbered by element in the order of the structure's list, and are given only where an element's atoms differ by 0.05 e or more.", "A Bader charge is not an oxidation state: in a salt it's usually smaller, and in an alloy it also counts how the atoms share the space.", "Our own script averages the atoms' charges, and gives any maximum of the density on a bond between two like atoms of a non-metal or metalloid to those atoms.", "The remaining notes are on the crystal's structure and ground state.", "In a crystal of molecules, the gap in r²SCAN+rVV10 was typically 35 to 45% narrower than by G₀W₀ in our tests."], "structure": {"cell": {"a": 7.395, "b": 8.551, "c": 10.683, "alpha": 86.42, "beta": 81.16, "gamma": 88.75}, "sites": [["Zr", "2i", 0.1664, 0.2373, 0.1608], ["Si", "2i", 0.3507, 0.2157, 0.4268], ["C", "2i", 0.0791, 0.5218, 0.2084], ["C", "2i", 0.086, 0.4331, 0.3246], ["C", "2i", 0.1059, 0.9425, 0.2013], ["C", "2i", 0.1069, 0.0116, 0.3187], ["C", "2i", 0.2572, 0.527, 0.1399], ["C", "2i", 0.2702, 0.3845, 0.3298], ["C", "2i", 0.2831, 0.9534, 0.1324], ["C", "2i", 0.2901, 0.2149, 0.6031], ["C", "2i", 0.2875, 0.0631, 0.3243], ["C", "2i", 0.3744, 0.4403, 0.2123], ["C", "2i", 0.3945, 0.0296, 0.2059], ["C", "2i", 0.4164, 0.7569, 0.5319], ["C", "2i", 0.4792, 0.2956, 0.5977], ["H", "2i", 0.0115, 0.1057, 0.831], ["H", "2i", -0.0115, 0.0255, 0.3907], ["H", "2i", 0.0301, 0.5948, 0.6031], ["H", "2i", 0.042, 0.4275, 0.8239], ["H", "2i", 0.1709, 0.2778, 0.6488], ["H", "2i", 0.2931, 0.0972, 0.6492], ["H", "2i", 0.2963, 0.5838, 0.0469], ["H", "2i", 0.3257, 0.9132, 0.0386], ["H", "2i", 0.3239, 0.6722, 0.5872], ["H", "2i", 0.3411, 0.8663, 0.5184], ["H", "2i", 0.4518, 0.7368, 0.321], ["H", "2i", 0.4606, 0.4227, 0.5937], ["H", "2i", 0.4622, 0.9433, 0.822], ["H", "2i", 0.4802, 0.5789, 0.8159], ["Cl", "2i", 0.16, 0.7661, 0.8569], ["Cl", "2i", 0.2962, 0.2593, 0.9367]], "relaxed_in": "r²SCAN+rVV10", "starting_structure": "a measured one from the Crystallography Open Database"}, "values": {"mean_charges_e": {"Zr": 2.18, "Si": 2.89, "C": -0.36, "H": 0.07, "Cl": -0.68}, "charges_of_unlike_sites_e": {"C1": -0.17, "C2": -0.21, "C3": -0.15, "C4": -0.21, "C5": -0.14, "C6": -0.81, "C7": -0.14, "C8": -0.77, "C9": -0.84, "C10": -0.21, "C11": -0.21, "C12": -0.76, "C13": 0.0, "H1": 0.11, "H2": 0.07, "H3": 0.07, "H4": 0.11, "H5": 0.03, "H6": 0.02, "H7": 0.11, "H8": 0.1, "H9": 0.02, "H10": 0.02, "H11": 0.05, "H12": 0.01, "H13": 0.1, "H14": 0.1}, "mean_basin_volumes_Å3": {"Zr": 12.3, "Si": 5.0, "C": 11.6, "H": 6.6, "Cl": 33.4}}, "ground_state": {"method": "r²SCAN+rVV10", "program": "our DFT code", "energy_above_hull_meV_per_atom": 156, "magnetic_order": "none"}, "run_times": {"this_property": ["Our DFT code, r²SCAN+rVV10 single point with Bader charges (62 atoms, 60 k-points): 31 s on 16 vCPUs (AMD EPYC)."]}}